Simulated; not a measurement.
{"formula": "NiInZrS3", "space_group": "P2_1/m", "property": "magnetic ground state among collinear orders", "method": {"name": "r²SCAN", "program": "dft", "known_error": "On metals of V to Ni other than oxides and halides in our tests, it told rightly whether a magnet has a net moment or is an antiferromagnet in 82 of 96, made strong magnets' net moments 14% too large on average, and gave moments to 13 of 22 that have no magnetic order. Its competing phases and elements may have used any of our builds. Put on one zero, their energies agreed within 0.13 meV per atom in nine of ten, but about one magnetic run in fifty ended in another state."}, "notes": ["The moments are spins alone, and a site's is that within a sphere whose radius is about 0.4 of its atom's shortest bond.", "A label such as S3 counts that element's sites, in the structure's order.", "Plain r²SCAN's moments in the antiferromagnetic metals that we tested were about right where the measured ones are large, but 1 to 2 μB too high where those are about 2 μB or less. Plain r²SCAN also gives moments, small or large, to many metals that have no magnetic order.", "Without a U, r²SCAN can turn an insulating sulfide or selenide with moments into a metal, as r²SCAN did GaV₄S₈ in our tests, though most such metals had no gap in HSE06 either."], "caution": "Some of these results are doubtful; see the notes after them.", "values": {"magnetic_order": "antiferromagnetic", "kind_of_order_is_decided_in_this_method": false, "net_moment_μB_per_formula_unit": 0.0, "site_moments_μB": {"Ni": [0.51, -0.51], "S3": [0.07, -0.07]}, "list_of_orders": [{"order": "the ground state's order (spins opposed in none of the Ni–Ni pairs at 2.54 Å and all at 8.04 Å)", "energy_meV_per_magnetic_atom": -5.9}, {"order": "spins opposed in none of the Ni–Ni pairs at 2.54 Å and half at 8.04 Å", "energy_meV_per_magnetic_atom": -5.4}, {"order": "parallel spins", "energy_meV_per_magnetic_atom": 0}, {"order": "no moments", "energy_meV_per_magnetic_atom": 8.2}]}, "structure": {"cell": {"a": 8.573, "b": 3.667, "c": 8.774, "beta": 111.05}, "sites": [["Ni", "2e", 0.0861, 0.25, 0.0924], ["In", "2e", 0.2162, 0.25, 0.7364], ["Zr", "2e", 0.6874, 0.25, 0.6661], ["S", "2e", 0.1185, 0.25, 0.364], ["S", "2e", 0.5335, 0.25, 0.3427], ["S", "2e", 0.8012, 0.25, 0.9741]], "relaxed_in": "r²SCAN", "starting_structure": "a calculated one from the Alexandria database"}, "ground_state": {"method": "r²SCAN", "program": "dft", "energy_above_hull_meV_per_atom": 85}, "notes_on_the_results": {"notes": ["By their coarse meshes of k-points, the list's energies can be several meV off.", "The magnetic order is undecided, since the lowest states are too close to rank with confidence. One of them has a net moment of 0.6 μB per formula unit, and the values are for another. Spins are parallel out to 7.33 Å, and opposed in all of the Ni–Ni pairs at 8.02 Å and in all at 8.04 Å. The spins form alternating (1 0 −1) layers, 7.1 Å apart.", "This is the lowest state found from ten collinear starts. The list's distances and energies, per Ni, are from rougher runs with fewer k-points, on the structure relaxed from parallel spins. With the two compared states relaxed and with the full k-points, this state lies 3.2 meV per Ni below parallel spins. The list leaves out further states, from +10.6 up."]}}